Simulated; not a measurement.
{"formula": "YSc3Hf", "space_group": "P-1", "property": "relaxed structure and formation energy", "method": {"name": "r²SCAN", "program": "dft", "known_error": "On alloys and other crystals with few anions or none in our tests, it missed measured formation enthalpies by 0.05 eV per atom and volumes by 1.5% on average. Its competing phases and elements may have used any of our builds. Put on one zero, their energies agreed within 0.13 meV per atom in nine of ten, but about one magnetic run in fifty ended in another state."}, "notes": ["A learned potential took the relaxation's first steps, and DFT finished it. No distortion of lower symmetry was looked for, except any that an order of spins or orbitals brings, so the crystal may be unstable against one.", "The values with spin–orbit coupling rest on a further run, with no atom moved and the spins started along c. All the others leave it out.", "The hull is built from a list of measured and predicted phases of these elements, in the same method. Most of those were relaxed by a learned potential and then loosely by DFT, which in a few left the potential's cell as it was.", "In our tests the cohesive energies of 22 transition metals missed by 0.4 eV per atom on average, and a compound carries its elements' errors in proportion.", "The states at the Fermi level are averaged over about 0.1 eV.", "A label such as Sc1 counts that element's sites, in the structure's order.", "The formation energy is relative to hcp Y (ferromagnetic in r²SCAN, unlike the real metal; the moments lower that metal by about 40 meV per Y atom), hcp Sc (ferromagnetic in r²SCAN, unlike the real metal; the moments lower that metal by about 40 meV per Sc atom) and hcp Hf.", "Our list of phases has no other structure of this formula, so none was compared.", "r²SCAN can give a metal moments that are too large, or that the real one lacks, and can choose the wrong order."], "caution": "Some of these results are doubtful; see the notes after them.", "values": {"formation_energy_eV_per_atom": 0.07, "energy_above_hull_meV_per_atom": 72, "cohesive_energy_eV_per_atom": 4.44, "band_gap_eV": 0.0, "states_at_fermi_level_per_eV_per_atom": 0.96, "unenhanced_sommerfeld_coefficient_mJ_per_K2_per_mol_of_atoms": 2.27, "density_g_per_cm3": 5.2, "volume_Å3_per_atom": 25.68, "magnetic_order": "antiferromagnetic", "kind_of_order_is_decided_in_this_method": false, "net_moment_μB_per_formula_unit": 0.0, "formation_energy_with_spin_orbit_eV_per_atom": 0.069, "band_gap_with_spin_orbit_eV": 0.0, "states_at_fermi_level_with_spin_orbit_per_eV_per_atom": 0.98, "dimensions_of_bonding": 3, "is_polar": false, "nearest_neighbours_Å": {"Sc–Sc": 3.12, "Hf–Hf": 3.14, "Sc–Hf": 3.18, "Y–Hf": 3.23}, "neighbours": {"Y": "3 Hf (1 at 3.23, 1 at 3.28 and 1 at 3.46 Å), 2 Y at 3.25 and 3.39 Å and 7 Sc at 3.29 to 3.43 Å [anticuboctahedron]", "Sc1": "7 Sc at 3.12 to 3.44 Å, 3 Hf (1 at 3.18, 1 at 3.37 and 1 at 3.46 Å) and 2 Y at 3.29 and 3.43 Å [anticuboctahedron]", "Sc2": "8 Sc at 3.17 to 3.51 Å, 2 Hf at 3.23 and 3.25 Å and 2 Y at 3.34 and 3.42 Å [anticuboctahedron]", "Sc3": "3 Hf (1 at 3.19, 1 at 3.29 and 1 at 3.34 Å), 6 Sc at 3.20 to 3.51 Å and 3 Y (1 at 3.29, 1 at 3.36 and 1 at 3.41 Å) [anticuboctahedron]", "Hf": "1 Hf at 3.14 Å, 8 Sc at 3.18 to 3.46 Å and 3 Y (1 at 3.23, 1 at 3.28 and 1 at 3.46 Å) [anticuboctahedron]"}, "lowest_mixture_of_other_formulas": [{"formula": "Sc", "share_of_atoms": 0.56}, {"formula": "ScHf5", "space_group": "P-62m", "share_of_atoms": 0.24, "formation_energy_eV_per_atom": -0.006, "structure_is_from": "the Materials Project"}, {"formula": "Y", "share_of_atoms": 0.2}], "energy_above_that_mixture_meV_per_atom": 72}, "structure": {"cell": {"a": 5.853, "b": 6.274, "c": 7.755, "alpha": 102.87, "beta": 111.67, "gamma": 90.21}, "sites": [["Y", "2i", 0.095, 0.2465, 0.0073], ["Sc", "2i", 0.1208, 0.149, 0.4141], ["Sc", "2i", 0.2952, 0.6712, 0.4078], ["Sc", "2i", 0.3203, 0.56, 0.7969], ["Hf", "2i", 0.4776, 0.0506, 0.8051]], "relaxed_in": "r²SCAN", "before_relaxation": {"source": "a calculated one from the Alexandria database", "space_group": "P-1", "cell": {"a": 5.836, "b": 6.213, "c": 7.735, "alpha": 102.36, "beta": 111.84, "gamma": 90.09}, "sites": [["Y", "2i", 0.0936, 0.2477, 0.0024], ["Sc", "2i", 0.1188, 0.151, 0.4107], ["Sc", "2i", 0.2963, 0.6684, 0.4105], ["Sc", "2i", 0.3209, 0.56, 0.7972], ["Hf", "2i", 0.4779, 0.0536, 0.8034]]}}, "notes_on_the_results": {"notes": ["The magnetic order is undecided, since the lowest states are too close to rank with confidence."]}, "run_times": {"relaxation_and_ground_state": ["The learned potential PET-MAD, first guess at the structure, which DFT may not use (10 atoms): 17 s on 4 vCPUs (Intel Xeon).", "r²SCAN single point (10 atoms, 36 k-points, spin-polarised): 31 s on 4 vCPUs (AMD EPYC).", "r²SCAN single point, 34 runs: from 11 s (10 atoms, 128 k-points, light settings) to 1.7 min (20 atoms, 192 k-points, spin-polarised) on 16 vCPUs (AMD EPYC), summing to 30 min.", "r²SCAN relaxation, 3 runs (spin-polarised): from 76 s (10 atoms, 180 k-points, 6 steps) to 4.0 min (20 atoms, 192 k-points, 5 steps) on 16 vCPUs (AMD EPYC), summing to 8.2 min.", "r²SCAN single point with band energies (20 atoms, 192 k-points, bands at 248 k-points, spin-polarised): 4.7 min on 16 vCPUs (AMD EPYC).", "r²SCAN single point with density of states (20 atoms, 50 k-points, 400-point k-mesh for the density of states, spin-polarised): 99 s on 16 vCPUs (AMD EPYC).", "r²SCAN+SOC single point with density of states (20 atoms, 50 k-points, 400-point k-mesh for the density of states): 5.9 min on 16 vCPUs (AMD EPYC).", "Together these used 13 vCPU-hours."]}}